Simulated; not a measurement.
{"formula": "BeB2C2", "space_group": "Pmmn", "property": "lattice thermal conductivity", "of": {"temperature_K": 300}, "method": {"name": "the phonons' Boltzmann equation with three-phonon, four-phonon and isotope scattering, and wave-like tunnelling between branches, on forces from r²SCAN", "program": "The DFT code, phono3py 4.13 and FourPhonon 1.3, with our own scripts for the force constants", "known_error": "In our test of r²SCAN near 300 K on 44 crystals that are bonded in three dimensions, it lay typically 13% above single crystals' measured values and 50% above polycrystals', and one in ten was off by a factor of 2."}, "notes": ["The conductivity is a mean over directions, for the perfect lattice as it is at 0 K, whether or not that survives to this temperature.", "The force constants were fitted to the forces in 70 randomly displaced supercells, with Born charges found by perturbation theory with r²SCAN.", "The strongest bonds set the cubic forces' share, which says little of a loosely held atom.", "The carriers' medians are weighted by the heat that each mode carries, and that of the free path needn't be the product of the other two. These medians follow whichever modes still carry the heat, so more scattering can raise them.", "The carriers' speed along a direction is only its part that way, and the figures that name no direction are of the mean.", "Branches are counted from the lowest at each wavevector.", "The phonons' mesh has 343 wavevectors, and a listed mode's share of the heat is that of all its equivalent wavevectors together. The modes nearest Γ also stand for the longer waves that the mesh misses, so their shares, and those of the lowest frequencies, depend on the mesh.", "The grains' walls are taken to scatter every phonon. The values by axis within one grain include tunnelling.", "The crystal is taken as perfectly ordered, and any mixing of its elements on one kind of site, as in a solid solution, would usually lower the conductivity, and greatly if their masses differ widely.", "An element's sites are numbered in the order in which the structure lists them.", "Wavevectors q are in the reciprocal axes of the conventional cell."], "caution": "The crystal's structure or ground state is in some doubt; see the notes after the results.", "values": {"conductivity_W_per_m_K": 120, "conductivity_by_axis_W_per_m_K": {"a": 160, "b": 43, "c": 160}, "isotopically_pure_conductivity_W_per_m_K": 130, "conductivity_in_100_nm_grains_W_per_m_K": 50, "conductivity_by_axis_within_one_100_nm_grain_W_per_m_K": {"a": 66, "b": 17, "c": 65}, "frequency_below_which_heat_is_carried_in_100_nm_grains_cm-1": {"50%": 265, "90%": 604}, "percent_of_heat_by_the_lowest_three_branches_in_100_nm_grains": 41, "lattice_thermal_diffusivity_mm2_per_s": 52, "isochoric_heat_capacity_MJ_per_m3_K": 2.37, "heat_carriers": {"median_free_path_nm": 180, "median_speed_km_per_s": 9.4, "median_lifetime_ps": 17, "percent_of_heat_capacity_that_carries_half_the_heat": 1.8}, "heat_carriers_along_the_best_direction": {"median_speed_km_per_s": 8.8, "median_lifetime_ps": 17, "percent_of_heat_capacity_that_carries_half_the_heat": 0.97}, "heat_carriers_along_the_worst_direction": {"median_speed_km_per_s": 5.5, "median_lifetime_ps": 21, "percent_of_heat_capacity_that_carries_half_the_heat": 0.43}, "frequency_below_which_heat_is_carried_cm-1": {"50%": 216, "90%": 398}, "percent_of_heat_by_frequency_cm-1": {"0 to 200": 44, "200 to 300": 36, "300 to 400": 10, "400 to 500": 1, "500 to 600": 4, "over 600": 5}, "percent_of_heat_by_branch": {"1": 16, "2": 20, "3": 19, "4": 15, "5": 8, "6": 4, "7 to 60": 17}, "modes_that_carry_the_most_heat": [{"branch": 3, "at": "q = (1/7, 1/7, 0)", "equivalent_wavevectors": 4, "frequency_cm-1": 164, "speed_km_per_s": 17, "lifetime_ps": 35, "percent_of_heat": 3.5}, {"branch": 3, "at": "q = (0, 1/7, 1/7)", "equivalent_wavevectors": 4, "frequency_cm-1": 187, "speed_km_per_s": 17, "lifetime_ps": 24, "percent_of_heat": 2.7}, {"branch": 3, "at": "q = (1/7, 0, 0)", "equivalent_wavevectors": 2, "frequency_cm-1": 158, "speed_km_per_s": 17, "lifetime_ps": 40, "percent_of_heat": 2.7}, {"branch": 3, "at": "q = (0, 0, 1/7)", "equivalent_wavevectors": 2, "frequency_cm-1": 182, "speed_km_per_s": 17, "lifetime_ps": 28, "percent_of_heat": 2.1}, {"branch": 4, "at": "q = (1/7, 1/7, 1/7)", "equivalent_wavevectors": 8, "frequency_cm-1": 240, "speed_km_per_s": 16, "lifetime_ps": 13, "percent_of_heat": 2.1}, {"branch": 2, "at": "q = (0, 1/7, 1/7)", "equivalent_wavevectors": 4, "frequency_cm-1": 124, "speed_km_per_s": 11, "lifetime_ps": 43, "percent_of_heat": 2.0}, {"branch": 2, "at": "q = (1/7, 1/7, 1/7)", "equivalent_wavevectors": 8, "frequency_cm-1": 160, "speed_km_per_s": 11, "lifetime_ps": 23, "percent_of_heat": 1.9}, {"branch": 2, "at": "q = (1/7, 1/7, 0)", "equivalent_wavevectors": 4, "frequency_cm-1": 111, "speed_km_per_s": 11, "lifetime_ps": 39, "percent_of_heat": 1.8}], "heat_capacity_weighted_anharmonic_linewidth_percent_of_frequency": 0.43, "cubic_forces_at_classical_thermal_displacements_percent_of_harmonic": 10, "four_phonon_percent_of_heat_carrying_phonons_scattering": 4, "tunnelling_percent_of_conductivity": 0}, "structure": {"origin_choice": 2, "cell": {"a": 5.414, "b": 6.134, "c": 4.684}, "sites": [["Be", "4e", 0.25, 0.0465, 0.182], ["B", "2a", 0.25, 0.25, 0.5204], ["B", "2b", 0.25, 0.75, 0.5021], ["B", "4f", 0.5017, 0.25, 0.007], ["C", "2a", 0.25, 0.25, 0.8547], ["C", "2b", 0.25, 0.75, 0.1671], ["C", "4f", 0.0071, 0.25, 0.3384]], "relaxed_in": "r²SCAN", "starting_structure": "a calculated one from the Materials Project"}, "ground_state": {"method": "r²SCAN", "program": "dft", "energy_above_hull_meV_per_atom": 12, "magnetic_order": "none"}, "notes_on_the_results": {"notes": ["The conductivity would be 4% higher without four-phonon scattering, and unchanged in the relaxation-time approximation.", "Our own correction for the longest sound waves, which phono3py's mesh samples poorly, gives 12% of the conductivity.", "By the fitted force constants, the lowest optical mode at Γ is 156 cm⁻¹, moving the atoms mostly along a, with 47% of its kinetic energy on C (26% on C3 and 11% on C1) and 45% on B (19% on B3 and 13% on B2); and the lowest mode of the waves that double the cell, at q = (0, 1/2, 0), is 121 cm⁻¹, moving the atoms mostly along a, with 46% of its kinetic energy on C (24% on C3 and 11% on C1), 43% on B (20% on B3 and 12% on B2) and 11% on Be. A mode can be low because its atoms are heavy, so these shares needn't show which atom is held most loosely.", "A separate calculation of its harmonic spectrum, by frozen waves, found no imaginary mode at its own wavevectors.", "The remaining notes are on the crystal's structure and ground state.", "In r²SCAN, a gap as narrow as this crystal's is often half the real one, or less."]}, "run_times": {"this_property": ["Drawing of randomly displaced supercells: 2 s on 4 vCPUs (AMD EPYC).", "r²SCAN single point, 70 runs: from 4 s (60 atoms, 18 k-points) to 47 s (100 atoms, 3×3×3 k-mesh) on 16 vCPUs, summing to 12 min.", "r²SCAN single point, 4 runs: from 3 s to 3 s (both of those: 100 atoms, 12 k-points) on one H100 GPU, summing to 11 s.", "r²SCAN DFPT permittivity and Born charges with their ground state (20 atoms, 160 k-points, 560-point k-mesh for the density and further k-points of its own for the field's response): 52 s on 16 vCPUs (AMD EPYC).", "phono3py and FourPhonon, phonon Boltzmann transport with three-phonon scattering and randomly sampled four-phonon processes, after a fit of force constants to given forces (20 atoms, 343 three-phonon q-points): 4.4 min on 16 vCPUs (Intel Xeon).", "Together these used 4.7 vCPU-hours and 11 s of an H100."]}}